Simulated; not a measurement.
{"formula": "ZnGa2O4", "space_group": "Fd-3m", "property": "the electronic and static permittivities, Born charges and optical vibrations at Γ", "method": {"name": "the dielectric response, starting from the crystal as relaxed in r²SCAN", "program": "our DFT code", "run_in": "r²SCAN", "as_run": ["Our DFT code calculated the response to a field and the vibrations at Γ by perturbation theory in r²SCAN, for the relaxed crystal."], "by_quantity": ["birefringence: r²SCAN, of the electrons alone, at long wavelengths; in size", "refractive index: r²SCAN, of the electrons alone, at long wavelengths"], "in_general": "Perturbation theory gives the electronic permittivity and, except in most magnets, the Born charges. Where it can't take the ground state's functional, another stands in. Harmonic vibrations give the ions' part. Against measurements, r²SCAN's electronic permittivity was typically 5% off (HSE06's 2%), at worst 31% high or 66% low, and the top frequency 3%. Across 120 crystals, r²SCAN's static permittivity was typically 4% off below 20, and 21% above. Our DFT code gives the electrons' response and force constants. A repeat uses VASP. Our own scripts take slopes where runs give only forces or Berry phases, impose symmetry and sum rules, find the modes, and apply Gonze and Lee's formulas."}, "notes": ["Our DFT code calculated the response to a field and the vibrations at Γ by perturbation theory in r²SCAN, for the relaxed crystal."], "values": {"electronic_permittivity": 3.85, "static_permittivity": 10.5, "refractive_index": 1.961, "birefringence": 0, "lowest_optical_vibration_at_Γ_in_cm⁻¹": 133, "highest_vibration_at_Γ_without_the_longitudinal_shift_in_cm⁻¹": 709, "highest_vibration_at_Γ_with_the_longitudinal_shift_in_cm⁻¹": 709}, "structure": {"origin_choice": 2, "cell": {"a": 8.328}, "sites": [["Zn", "8a", 0.125, 0.125, 0.125], ["Ga", "16d", 0.5, 0.5, 0.5], ["O", "32e", 0.2616, 0.2616, 0.2616]], "relaxed_in": "r²SCAN", "starting_structure": "a calculated one from the Materials Project"}, "notes_on_the_results": {"notes": ["Electronic permittivity ε∞, with the ions held: 3.85. Well below the gap and above the vibrations, the mean gives a refractive index of 1.961.", "Born charges in e, as means over directions: Zn +2.24, Ga +3.09 (principal values +2.81, +2.81 and +3.65), O −2.10 (principal values −2.35, −1.98 and −1.98).", "Static permittivity, with the ions free and the cell held: 10.5. Of the 6.70 that the ions add to the mean, 4.62 comes from the vibration at 394 cm⁻¹ (kinetic energy 66% O and 33% Ga) and 1.37 from that at 330 cm⁻¹ (71% Ga, 19% Zn and 11% O). The lowest vibration that adds 0.1 or more is at 174 cm⁻¹ (55% Zn and 37% Ga), and adds 0.30. The polar vibrations' mean frequency, weighted by what each adds and taken over inverse squares, is 354 cm⁻¹.", "Optical vibrations at Γ, without the longitudinal shift, in cm⁻¹: 133 (×3), 174* (×3), 183 (×3), 218 (×2), 329 (×3), 330* (×3), 366 (×2), 394* (×3), 404, 420 (×3), 463 (×3), 551 (×2), 558* (×3), 605 (×3), 695, 709. Those marked * are infrared-active. The lowest one's kinetic energy is 94% Ga, and the highest one's 100% O. With the field that a long polar wave brings, the polar vibrations reach 669 cm⁻¹ at most, so the highest frequency is still the 709 of one that isn't polar."]}, "run_times": {"this_calculation": ["Our DFT code, r²SCAN DFPT Γ-point phonons, permittivity and Born charges with their ground state (14 atoms, 4×4×4 k-mesh, 6×6×6 k-mesh for the field's response in a reduced basis): 4.8 min on 16 vCPUs (Intel Xeon)."]}}